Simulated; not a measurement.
{"formula": "Na2MnP2O7", "space_group": "P-1", "property": "refractive index and optical absorption", "method": {"name": "r²SCAN+U by independent particles, moved to HSE06's gap, without excitons, local fields, phonons or spin–orbit coupling", "program": "dft", "known_error": "We have no test on magnets, and in our tests on 54 other crystals with direct gaps over 1.2 eV, it missed the refractive index measured below the gap by 3% on average."}, "notes": ["In a magnet one shift for all transitions is crude, and those within an ion's own shell, which colour many such crystals, are missing.", "The onsets share the error of HSE06's gap. We have no test on such salts of divalent manganese, and in our tests on ten ionic halides without moments, to which it gave 4 to 6 eV, HSE06 was 1.1 to 2.6 eV narrower than the measured band gap.", "The remaining notes are on the crystal's structure and ground state.", "In our tests on oxides of divalent Mn or Ni, the gap in r²SCAN with a U was mostly too narrow, by up to 1.8 eV.", "r²SCAN+U can choose the wrong magnetic order, or give one to a crystal that really has none."], "values": {"refractive_index_at_long_wavelengths": 1.6, "electronic_permittivity": 2.55, "refractive_index_at_589_nm": 1.61, "refractive_index_at_589_nm_by_polarisation": {"at 28° from c": 1.6, "at 42° from b": 1.61, "at 23° from a": 1.62}, "birefringence_at_long_wavelengths": 0.018, "birefringence_at_589_nm": 0.019, "abbe_number": 69, "onset_of_direct_absorption_at_1_per_μm_eV": 6.23, "onset_above_band_gap_eV": 0.96, "onset_of_direct_absorption_at_10_per_μm_eV": 7.52, "direct_absorption_at_589_nm_per_μm": 0, "efficiency_of_an_ideal_solar_cell_0.5_μm_thick_by_direct_absorption_percent": 0.0}, "structure": {"cell": {"a": 5.319, "b": 6.569, "c": 9.407, "alpha": 109.88, "beta": 95.32, "gamma": 106.5}, "sites": [["Na", "2i", 0.1275, 0.2827, 0.0367], ["Na", "2i", 0.349, 0.645, 0.7316], ["Mn", "2i", 0.0865, 0.0975, 0.3611], ["P", "2i", 0.2552, 0.6627, 0.3899], ["P", "2i", 0.4288, 0.8267, 0.1318], ["O", "2i", 0.0616, 0.7998, 0.4187], ["O", "2i", 0.1005, 0.406, 0.3303], ["O", "2i", 0.2644, 0.9878, 0.164], ["O", "2i", 0.2718, 0.0458, 0.8261], ["O", "2i", 0.3254, 0.6412, 0.9713], ["O", "2i", 0.3773, 0.6822, 0.2434], ["O", "2i", 0.4852, 0.744, 0.524]], "relaxed_in": "r²SCAN+U (U = 1.7 eV on Mn)", "starting_structure": "a calculated one from the Materials Project"}, "ground_state": {"method": "r²SCAN+U", "program": "dft", "energy_above_hull_meV_per_atom": 3, "magnetic_order": "antiferromagnetic"}, "notes_on_the_results": {"notes": ["Every transition is moved up by 1.01 eV, which makes the least direct gap 5.31 eV, as in HSE06. The band gap in HSE06 is 5.27 eV, and without phonons nothing is absorbed between the two.", "The transition across r²SCAN+U's least direct gap is forbidden or nearly so: its Kane energy 2|p|²/m is under 0.01 eV. The first transition at that point whose mean Kane energy is 1 eV or more lies 2.74 eV higher.", "Direct absorption that is under 1 per μm, but can still matter in a thick piece, begins at the least direct gap of 5.31 eV.", "Some polarisation reaches 1 per μm at 6.22 eV, and at 6.57 eV all of them do, a spread of 0.35 eV. The first polarisation lies at 19° from b and the last at 36° from a, 88° apart. In between, the strongest absorption falls back to 1.1 per μm, at 6.46 eV."]}, "run_times": {"this_property": ["HSE06 single point with band energies (48 atoms, 12 k-points, bands at 6 k-points, spin-polarised): 81 s on 32 vCPUs (AMD EPYC).", "r²SCAN+U single point with independent-particle optics, 2 runs (48 atoms, 80 k-points, spin-polarised): 3.2 min (1 k-point for the optics, 98 empty bands) and 49 min (150 empty bands) on 16 vCPUs (AMD EPYC).", "Together these used 15 vCPU-hours."]}}